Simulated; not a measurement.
{"formula": "Zr8VSn2", "space_group": "Immm", "property": "electric field gradients and quadrupole couplings", "method": {"name": "r²SCAN", "program": "dft", "known_error": "In our tests on 74 crystals, none a known magnet or with a U, 83 quadrupole couplings lay typically 10% from the measured ones, but small ones can be far off, and in four salts with nearly degenerate d orbitals Fe's Mössbauer splittings were mostly 1.6 to 3 times too large."}, "notes": ["The gradients are for atoms at rest. Vzz is the tensor's principal value of largest size. A coupling is the size of eQVzz/h, for the isotope's tabulated quadrupole moment Q (Stone, IAEA, INDC(NDS)-0833, 2021). A site's number counts its element's sites in the structure's order.", "Spin–orbit coupling is left out, which can move the gradients at and beside Sn. In our tests it moved some heavy elements' by next to nothing, and Bi's in Bi₂Se₃ by over half.", "The gradients are those of the magnetic state, whose order, uneven filling of the orbitals or slight distortion can give a site a gradient or an asymmetry that the structure's symmetry forbids. Where it makes a site's atoms differ, the largest is given. An NQR line leaves out the hyperfine field of that order, which would split it.", "The remaining notes are on the crystal's structure and ground state.", "r²SCAN can give a metal moments that are too large, or that the real one lacks, and can choose the wrong order."], "caution": "Some of these results are doubtful; see the notes after them.", "values": {"sites": {"Zr1": {"Vzz_1e21_V_per_m2": 3.86, "asymmetry": 0.95, "isotope": "91Zr", "quadrupole_coupling_size_MHz": 16.4, "highest_NQR_line_MHz": 4.38}, "Zr2": {"Vzz_1e21_V_per_m2": 5.31, "asymmetry": 0.07, "isotope": "91Zr", "quadrupole_coupling_size_MHz": 22.6, "highest_NQR_line_MHz": 6.77}, "Zr3": {"Vzz_1e21_V_per_m2": 6.98, "asymmetry": 0.6, "isotope": "91Zr", "quadrupole_coupling_size_MHz": 29.7, "highest_NQR_line_MHz": 8.39}, "V": {"Vzz_1e21_V_per_m2": 5.3, "asymmetry": 0.9, "Vzz_axis": "along c", "isotope": "51V", "quadrupole_coupling_size_MHz": 6.66, "highest_NQR_line_MHz": 1.3}, "Sn": {"Vzz_1e21_V_per_m2": 4.77, "asymmetry": 0.59}}}, "structure": {"cell": {"a": 5.121, "b": 6.72, "c": 14.158}, "sites": [["Zr", "4g", 0, 0.2597, 0], ["Zr", "4i", 0, 0, 0.1736], ["Zr", "8l", 0, 0.2268, 0.3676], ["V", "2b", 0, 0.5, 0.5], ["Sn", "4j", 0.5, 0, 0.3109]], "relaxed_in": "r²SCAN", "starting_structure": "a calculated one from the Alexandria database"}, "ground_state": {"method": "r²SCAN", "program": "dft", "energy_above_hull_meV_per_atom": 91, "magnetic_order": "ferrimagnetic"}, "notes_on_the_results": {"notes": ["By Löwdin's projections, V's d orbitals hold 3.92 electrons, and dxy + dx²−y² − (dxz + dyz)/2 − dz² is +0.09, with z along the axis of Vzz. These counts move charge from anions to cations, so they compare only between sites with like neighbours, and to about 0.03 electron. A positive imbalance makes Vzz more positive, but uneven p orbitals, which aren't counted, often outweigh it.", "At Zr1, Zr2, Zr3 and Sn, a coarser mesh of k-points may change the gradient by up to a quarter, or by 0.04 × 10²¹ V/m² where it is small.", "Where the asymmetry is near 1, Vzz's sign and axis say little."]}, "run_times": {"this_property": ["r²SCAN single point with electric field gradients, 2 runs (11 atoms, spin-polarised): 56 s (432 k-points) and 1.8 min (960 k-points) on 16 vCPUs (AMD EPYC).", "r²SCAN single point (11 atoms, 432 k-points, spin-polarised): 58 s on 16 vCPUs (AMD EPYC).", "Together these used 59 vCPU-minutes."]}}